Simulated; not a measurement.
{"subject": "A step of wet etching: the Ti–O bond of Ti(OSiH₃)₂(OH)–OSiH₃, attacked in water by HF, with 3 further water molecules", "context": "The cluster is a free molecule that stands for one site of a silicate of Ti, with no lattice to hold it. A metal starts with at most four neighbours here, fewer than it has in many solids, and so may react far more easily than its film. Its levels include its uptake of water, which is taken to be fast, so they aren't like for like with a nonmetal's. It can take up only the case's own few waters, which it shares with any second metal, so it may still have too few. The etchant is met in dilute HF. Clusters and etchants are crossed systematically, so this needn't be a workable etch, and one step's rate isn't a film's etch rate.", "cluster_smiles": "[OH][Ti:1]([O][SiH3])([O][SiH3])[O:2][SiH3]", "etchant_smiles": "[FH:3]", "numbered_atoms": "1 is the centre, 2 leaves it, and 3 or an atom like it attacks. Protons on N, O, S and halogens are free to move, so the names are of the starting forms.", "total_charge": 0, "method": {"search": "A learned potential (OrbMol-v2), with a correction for the solvent that we fitted to DFT, searched at random for the complexes, intermediates and saddles, with protons passing directly or by way of the other molecules. It kept only paths on which the named etchant breaks the named bond, though a water may bind the centre too, and which leave the cluster's other bonds whole. So an attack by another of the molecules, on another bond or on a capping group may be faster. It also left out structures with a further bridge to a metal, which can be much lower. Most of that search ran on a quicker network that we taught to copy the potential, which then refined the lowest. A second search tried more of the waters on each metal, and other ways of sharing them and their protons, at the minima and saddles of the likelier paths, and a third did so again at those that then seemed to decide the barrier. DFT converged those that seemed clearly lower, and ωB97M-V chose among them. B3LYP-D4 binds each of a metal's ligands about 10 kJ/mol more weakly than ωB97M-V. That, and its liking for H₃O⁺, were then allowed for in choosing those forms, the paths and the side wells. All structures are closed shells, so no path by way of radicals, or of the solid's own electrons and holes, was searched.", "structures_and_vibrations": "B3LYP-D4 in PySCF, in a C-PCM continuum of water with SMD's radii (but at least 2 Å for metals), then converged the lowest candidates, followed each saddle downhill to both its ends by relaxations in short steps, and gave the vibrations, by differences of its forces. Its basis is def2-SVP on H to F, and def2-TZVP on heavier atoms without the main groups' f functions, with diffuse functions on N, chalcogens and halogens. Every structure, vibration and energy here is from DFT or beyond. ", "energies": "Final energies are single points by PySCF, in the def2-TZVPD basis with density fitting, in SMD's continuum of water at 25 °C, with SMD18's radii for Br and I and at least 2 Å for each metal. Elements past Kr have def2's scalar-relativistic core potentials, and there is no other relativity, no spin–orbit coupling and no counterpoise correction. The second continuum is C-PCM, with 1.2 times the van der Waals radii (1.32 Å for H, and at least 2.4 Å for metals) and no surface tensions. The values in a vacuum are on the same structures. There most ions with two or more negative charges don't bind their last electrons, which only the basis holds in. CCSD(T) is a composite estimate of its basis limit in a vacuum, with ωB97M-V's solvation energy added: Hartree–Fock in quadruple zeta, MP2's correlation extrapolated from triple and quadruple zeta (both by PySCF), and Psi4's DLPNO-CCSD(T) less its local MP2 in triple zeta, with its normal cut-offs, but for a tight one on pairs and looser ones on triples. The bases are jun-cc-pV(n+d)Z for H, B to F and Al to Cl, cc-pwCVnZ for the d block, and aug-cc-pwCVnZ less its highest diffuse shell for the heavier p block, with core potentials from Cu on. The d block's outer cores and the heavier p block's d shells are correlated, and other cores are frozen. On 14 small reactions of ours, the local approximation was 0.014 eV (0.6% of their mean size) from canonical CCSD(T) on average, and at most 0.04 eV (3%), and bound every complex a little too weakly.", "charges_and_bond_orders": "Charges, Wiberg's bond orders (both in intrinsic atomic orbitals) and frontier levels are ωB97M-V's in SMD. Atoms are numbered by their lines in that point's own structure, and angles are in degrees.", "free_energies": "A free energy adds to each method's energy the zero-point and thermal terms of a rigid rotor and harmonic oscillator, with Grimme's free-rotor entropy for soft modes, at 1 mol/L. Each state is the lowest arrangement that was found for it, with no symmetry number or entropy of conformers, so values are for one bond. Changes of conformer and of hydrogen bonds, the moves of protons away from an intermediate's centre or within the reactants' and products' complexes, and a metal's uptake of water are all taken to be fast.", "barriers_and_rates": "The barrier is the largest rise in free energy along the path, from the separate reactants, their complex, or any intermediate that is reached before that rise's top. B3LYP-D4, with estimated thermal terms, judges which minima off the path are so reached. But where such a minimum seemed deep enough to raise the barrier, and its way in lay within about 30 kJ/mol of that top, ωB97M-V at 25 °C settles it for all methods. Every method's barrier is along the path that is lowest by ωB97M-V, which needn't be its own lowest. Rates are Eyring's, with no tunnelling or recrossing. The continuum is that of pure water at 25 °C at every temperature, which is a rough stand-in for a hot or concentrated bath, and its own entropy is counted in the energy. Bringing molecules together costs a gas's entropy here, so a barrier from the separate reactants probably grows too fast with temperature, by roughly 15 kJ/mol in 100 K, and these rates give no reliable activation energy."}, "known_errors": "These calculations missed their check against measurements, in every method. On 31 measured rates of molecules in water, ωB97M-V's barriers are 13 kJ/mol (17%) off on average, which is over a hundredfold in rate. It orders 49 of 53 clearly different pairs of molecules' rates rightly, but its differences are about as far off as the measured ones are large. Against 19 etch rates of Si, Ge and their compounds, each taken as one site's barrier, it's 27 kJ/mol (30%) off, and orders only 16 of 21 clear pairs rightly, so it doesn't predict selectivities. Its 22 activation energies are 30 kJ/mol (51%) too low on average. No molecule tested an oxidation, fluoride's attack on Si, or any bond of Si or Ge but Si–O, and nothing tested HfO₂, ZrO₂, a low-k film or any III–V compound but AlN. For metals, ωB97M-V's barriers are 15 kJ/mol (29%) too low on average for eight exchanges on dissolved Al and Ga. Against nine etch rates of metals' oxides they are 44 (54%) too low, and order only 8 of 14 clear pairs rightly. In our own tests, three new searches in place of the one, with an earlier and less thorough way of following them up, moved 102 barriers by 4 kJ/mol (6%) on average, 13 of them by over 10, and by at most 26. Converging and vibrating the structures again in a triple-zeta basis on every atom moved 21 smaller cases' barriers by 1.2 kJ/mol (1.4%) on average, and by at most 4. The forces leave out the grid's response. Adding it, on a finer grid, moved 34 structures' free energies by 0.3 kJ/mol on average (0.4% of a typical barrier), and by at most 3.", "separate_reactants": {"about": "The zero of every level is the cluster alone at 1 mol/L, and the etchant together with its waters at 1 mol/L, each in the continuum. Its metal has taken up no more water there, so the other levels include any that it then binds.", "cluster": {"centre": "Ti2", "centre's_charge": 1.52, "centre's_neighbours": [{"atoms": "Ti2–O7", "group": "O(Si), which leaves", "length_ang": 1.807, "bond_order": 0.95, "charge": -0.88, "hydrogen_bonds_accepted": 0}, {"atoms": "Ti2–O1", "group": "OH", "length_ang": 1.821, "bond_order": 0.98, "charge": -0.79, "hydrogen_bonds_accepted": 0, "angle_from_the_leaving_atom": 108}, {"atoms": "Ti2–O3", "group": "O(Si)", "length_ang": 1.801, "bond_order": 0.95, "charge": -0.88, "hydrogen_bonds_accepted": 0, "angle_from_the_leaving_atom": 110}, {"atoms": "Ti2–O5", "group": "O(Si)", "length_ang": 1.805, "bond_order": 0.94, "charge": -0.88, "hydrogen_bonds_accepted": 0, "angle_from_the_leaving_atom": 110}], "highest_filled_eV": -10.796, "lowest_empty_eV": 0.553, "imaginary_modes_counted_as_real_per_cm": ["7i"]}, "etchant_with_its_waters": {"molecules": "HF + 3 H₂O", "highest_filled_eV": -11.694}}, "mechanism": "binding first: the metal takes a new group, beside its waters or in place of one, and the bond breaks afterwards", "lowest_path_found": [{"point": "the reactants' complex", "molecules": "Si₃TiH₁₅O₆⁺ + F⁻ + H₂O", "free_energy_at_25_C_kJ_per_mol": {"ωB97M-V": 4.4, "PBE0-D3(BJ)": 15.0, "r²SCAN-D4": 0.0, "LC-ωPBE-D3(BJ)": 8.8, "ωB97M-V in C-PCM": 5.3}, "energy_without_thermal_terms_by_ωB97M-V_kJ_per_mol": -80.5, "centre": "Ti2", "centre's_charge": 1.48, "centre's_neighbours": [{"atoms": "Ti2–O7", "group": "O(Si), which leaves", "length_ang": 1.822, "bond_order": 0.96, "charge": -0.85, "hydrogen_bonds_accepted": 0}, {"atoms": "Ti2–O1", "group": "OH₂", "length_ang": 2.153, "bond_order": 0.32, "charge": -0.73, "hydrogen_bonds_accepted": 0, "angle_from_the_leaving_atom": 89}, {"atoms": "Ti2–O3", "group": "O(Si)", "length_ang": 1.823, "bond_order": 0.95, "charge": -0.86, "hydrogen_bonds_accepted": 0, "angle_from_the_leaving_atom": 101}, {"atoms": "Ti2–O5", "group": "O(Si)", "length_ang": 1.821, "bond_order": 0.97, "charge": -0.85, "hydrogen_bonds_accepted": 0, "angle_from_the_leaving_atom": 100}, {"atoms": "Ti2–O11", "group": "OH₂", "length_ang": 2.178, "bond_order": 0.3, "charge": -0.72, "hydrogen_bonds_accepted": 0, "angle_from_the_leaving_atom": 167}, {"atoms": "Ti2–O12", "group": "OH₂", "length_ang": 2.157, "bond_order": 0.31, "charge": -0.72, "hydrogen_bonds_accepted": 0, "angle_from_the_leaving_atom": 89}]}, {"point": "saddle 1", "what": "Between the two ends of its descents, Ti2–F9 forms and H23 moves from F9 to O10.", "unstable_mode_per_cm": "78i", "that_mode_mostly_changes": ["Ti2–F9"], "free_energy_at_25_C_kJ_per_mol": {"ωB97M-V": 31.8, "PBE0-D3(BJ)": 33.5, "r²SCAN-D4": 23.6, "LC-ωPBE-D3(BJ)": 34.7, "ωB97M-V in C-PCM": 35.5}, "energy_without_thermal_terms_by_ωB97M-V_kJ_per_mol": -34.8, "centre": "Ti2", "centre's_charge": 1.49, "centre's_neighbours": [{"atoms": "Ti2–O7", "group": "O(Si), which leaves", "length_ang": 1.816, "bond_order": 0.93, "charge": -0.88, "hydrogen_bonds_accepted": 0}, {"atoms": "Ti2–O1", "group": "OH", "length_ang": 1.83, "bond_order": 0.93, "charge": -0.78, "hydrogen_bonds_accepted": 1, "angle_from_the_leaving_atom": 116}, {"atoms": "Ti2–O3", "group": "O(Si)", "length_ang": 1.817, "bond_order": 0.95, "charge": -0.87, "hydrogen_bonds_accepted": 0, "angle_from_the_leaving_atom": 104}, {"atoms": "Ti2–O5", "group": "O(Si)", "length_ang": 1.812, "bond_order": 0.91, "charge": -0.89, "hydrogen_bonds_accepted": 0, "angle_from_the_leaving_atom": 116}, {"atoms": "Ti2–F9", "group": "FH", "length_ang": 2.596, "bond_order": 0.1, "charge": -0.55, "hydrogen_bonds_accepted": 1, "angle_from_the_leaving_atom": 76}], "other_changing_bonds": [{"atoms": "F9–H23", "length_ang": 1.075, "bond_order": 0.47}, {"atoms": "O10–H23", "length_ang": 1.293, "bond_order": 0.35}]}, {"point": "intermediate 1", "what": "an intermediate with the bond whole, and a new group other than water on the metal", "molecules": "Si₃TiH₁₃O₅F + 2 H₂O", "free_energy_at_25_C_kJ_per_mol": {"ωB97M-V": -33.3, "PBE0-D3(BJ)": -18.2, "r²SCAN-D4": -31.3, "LC-ωPBE-D3(BJ)": -26.8, "ωB97M-V in C-PCM": -35.2}, "energy_without_thermal_terms_by_ωB97M-V_kJ_per_mol": -108.0, "centre": "Ti2", "centre's_charge": 1.49, "centre's_neighbours": [{"atoms": "Ti2–O7", "group": "O(Si), which leaves", "length_ang": 1.848, "bond_order": 0.83, "charge": -0.9, "hydrogen_bonds_accepted": 0}, {"atoms": "Ti2–O1", "group": "OH₂", "length_ang": 2.208, "bond_order": 0.27, "charge": -0.72, "hydrogen_bonds_accepted": 0, "angle_from_the_leaving_atom": 85}, {"atoms": "Ti2–O3", "group": "O(Si)", "length_ang": 1.849, "bond_order": 0.88, "charge": -0.89, "hydrogen_bonds_accepted": 0, "angle_from_the_leaving_atom": 96}, {"atoms": "Ti2–O5", "group": "O(Si)", "length_ang": 1.841, "bond_order": 0.9, "charge": -0.88, "hydrogen_bonds_accepted": 0, "angle_from_the_leaving_atom": 97}, {"atoms": "Ti2–F9", "group": "F", "length_ang": 1.875, "bond_order": 0.65, "charge": -0.58, "hydrogen_bonds_accepted": 0, "angle_from_the_leaving_atom": 161}, {"atoms": "Ti2–O10", "group": "OH₂", "length_ang": 2.197, "bond_order": 0.28, "charge": -0.73, "hydrogen_bonds_accepted": 0, "angle_from_the_leaving_atom": 84}]}, {"point": "saddle 2", "what": "Between the two ends of its descents, H23 moves from O11 to O7.", "unstable_mode_per_cm": "606i", "that_mode_mostly_changes": ["O7–H23", "O11–H23"], "free_energy_at_25_C_kJ_per_mol": {"ωB97M-V": 15.0, "PBE0-D3(BJ)": 15.9, "r²SCAN-D4": 3.8, "LC-ωPBE-D3(BJ)": 14.3, "ωB97M-V in C-PCM": 17.9}, "energy_without_thermal_terms_by_ωB97M-V_kJ_per_mol": -52.4, "centre": "Ti2", "centre's_charge": 1.56, "centre's_neighbours": [{"atoms": "Ti2–O7", "group": "O(Si), which leaves", "length_ang": 2.067, "bond_order": 0.42, "charge": -0.92, "hydrogen_bonds_accepted": 1}, {"atoms": "Ti2–O1", "group": "OH", "length_ang": 1.873, "bond_order": 0.83, "charge": -0.79, "hydrogen_bonds_accepted": 1, "angle_from_the_leaving_atom": 86}, {"atoms": "Ti2–O3", "group": "O(Si)", "length_ang": 1.816, "bond_order": 0.93, "charge": -0.87, "hydrogen_bonds_accepted": 0, "angle_from_the_leaving_atom": 87}, {"atoms": "Ti2–O5", "group": "O(Si)", "length_ang": 1.855, "bond_order": 0.83, "charge": -0.9, "hydrogen_bonds_accepted": 1, "angle_from_the_leaving_atom": 88}, {"atoms": "Ti2–F9", "group": "F", "length_ang": 1.848, "bond_order": 0.72, "charge": -0.54, "hydrogen_bonds_accepted": 0, "angle_from_the_leaving_atom": 176}], "other_changing_bonds": [{"atoms": "O7–H23", "length_ang": 1.234, "bond_order": 0.39}, {"atoms": "O11–H23", "length_ang": 1.184, "bond_order": 0.44}], "other_imaginary_modes_counted_as_real_per_cm": ["8i"]}, {"point": "intermediate 2", "what": "an intermediate with the bond whole, and a new group other than water on the metal", "molecules": "Si₃TiH₁₃O₅F + 2 H₂O", "free_energy_at_25_C_kJ_per_mol": {"ωB97M-V": -8.2, "PBE0-D3(BJ)": 8.3, "r²SCAN-D4": -5.6, "LC-ωPBE-D3(BJ)": -2.1, "ωB97M-V in C-PCM": -6.3}, "energy_without_thermal_terms_by_ωB97M-V_kJ_per_mol": -87.0, "centre": "Ti2", "centre's_charge": 1.49, "centre's_neighbours": [{"atoms": "Ti2–O7", "group": "OH(Si), which leaves", "length_ang": 2.224, "bond_order": 0.25, "charge": -0.86, "hydrogen_bonds_accepted": 0}, {"atoms": "Ti2–O1", "group": "OH", "length_ang": 1.847, "bond_order": 0.96, "charge": -0.78, "hydrogen_bonds_accepted": 0, "angle_from_the_leaving_atom": 172}, {"atoms": "Ti2–O3", "group": "O(Si)", "length_ang": 1.85, "bond_order": 0.87, "charge": -0.89, "hydrogen_bonds_accepted": 0, "angle_from_the_leaving_atom": 86}, {"atoms": "Ti2–O5", "group": "O(Si)", "length_ang": 1.841, "bond_order": 0.87, "charge": -0.89, "hydrogen_bonds_accepted": 0, "angle_from_the_leaving_atom": 87}, {"atoms": "Ti2–F9", "group": "F", "length_ang": 1.886, "bond_order": 0.61, "charge": -0.58, "hydrogen_bonds_accepted": 0, "angle_from_the_leaving_atom": 80}, {"atoms": "Ti2–O12", "group": "OH₂", "length_ang": 2.196, "bond_order": 0.28, "charge": -0.72, "hydrogen_bonds_accepted": 0, "angle_from_the_leaving_atom": 81}]}, {"point": "saddle 3", "what": "Between the two ends of its descents, Ti2–O7 breaks.", "unstable_mode_per_cm": "49i", "that_mode_mostly_changes": ["Ti2–O7"], "free_energy_at_25_C_kJ_per_mol": {"ωB97M-V": 18.5, "PBE0-D3(BJ)": 28.5, "r²SCAN-D4": 14.7, "LC-ωPBE-D3(BJ)": 22.8, "ωB97M-V in C-PCM": 16.4}, "energy_without_thermal_terms_by_ωB97M-V_kJ_per_mol": -59.3, "centre": "Ti2", "centre's_charge": 1.53, "centre's_neighbours": [{"atoms": "Ti2–O7", "group": "OH(Si), which leaves", "length_ang": 3.224, "bond_order": 0.03, "charge": -0.89, "hydrogen_bonds_accepted": 1}, {"atoms": "Ti2–O3", "group": "O(Si)", "length_ang": 1.811, "bond_order": 0.94, "charge": -0.87, "hydrogen_bonds_accepted": 0, "angle_from_the_leaving_atom": 73}, {"atoms": "Ti2–O5", "group": "O(Si)", "length_ang": 1.8, "bond_order": 1.0, "charge": -0.85, "hydrogen_bonds_accepted": 0, "angle_from_the_leaving_atom": 174}, {"atoms": "Ti2–F9", "group": "F", "length_ang": 1.848, "bond_order": 0.68, "charge": -0.55, "hydrogen_bonds_accepted": 0, "angle_from_the_leaving_atom": 71}, {"atoms": "Ti2–O10", "group": "OH₂", "length_ang": 2.184, "bond_order": 0.3, "charge": -0.73, "hydrogen_bonds_accepted": 0, "angle_from_the_leaving_atom": 81}, {"atoms": "Ti2–O12", "group": "OH", "length_ang": 1.873, "bond_order": 0.84, "charge": -0.79, "hydrogen_bonds_accepted": 1, "angle_from_the_leaving_atom": 82}]}, {"point": "the products' complex", "molecules": "Si₂TiH₁₁O₅F + SiH₄O + H₂O", "free_energy_at_25_C_kJ_per_mol": {"ωB97M-V": -8.5, "PBE0-D3(BJ)": 6.1, "r²SCAN-D4": -8.3, "LC-ωPBE-D3(BJ)": -2.9, "ωB97M-V in C-PCM": -9.4}, "energy_without_thermal_terms_by_ωB97M-V_kJ_per_mol": -85.3, "centre": "Ti2", "centre's_charge": 1.51, "centre's_neighbours": [{"atoms": "Ti2–O7", "group": "OH(Si), which leaves", "length_ang": 3.84, "bond_order": 0, "charge": -0.91, "hydrogen_bonds_accepted": 1}, {"atoms": "Ti2–O1", "group": "OH₂", "length_ang": 2.252, "bond_order": 0.24, "charge": -0.71, "hydrogen_bonds_accepted": 0}, {"atoms": "Ti2–O3", "group": "O(Si)", "length_ang": 1.844, "bond_order": 0.89, "charge": -0.88, "hydrogen_bonds_accepted": 0}, {"atoms": "Ti2–O5", "group": "O(Si)", "length_ang": 1.839, "bond_order": 0.88, "charge": -0.89, "hydrogen_bonds_accepted": 0}, {"atoms": "Ti2–F9", "group": "F", "length_ang": 1.867, "bond_order": 0.66, "charge": -0.57, "hydrogen_bonds_accepted": 0}, {"atoms": "Ti2–O11", "group": "OH", "length_ang": 1.868, "bond_order": 0.85, "charge": -0.76, "hydrogen_bonds_accepted": 1}, {"atoms": "Ti2–O12", "group": "OH₂", "length_ang": 2.19, "bond_order": 0.29, "charge": -0.73, "hydrogen_bonds_accepted": 0}]}], "barrier": {"at_25_C_kJ_per_mol": {"ωB97M-V": 51.7, "PBE0-D3(BJ)": 46.7, "r²SCAN-D4": 45.9, "LC-ωPBE-D3(BJ)": 49.6, "ωB97M-V in C-PCM": 53.2}, "range_over_the_methods_kJ_per_mol": 7.3, "that_range_as_percent_of_ωB97M-V's_barrier": 14, "by_ωB97M-V_it_runs": "from intermediate 1 to saddle 3", "its_parts_by_ωB97M-V_kJ_per_mol": {"energy_in_a_vacuum": -14.0, "the_continuum": 62.7, "zero_point_energy": -0.8, "thermal_enthalpy": -3.5, "minus_T_times_entropy": 7.3}, "the_same_rise_by_the_structures'_B3LYP-D4_kJ_per_mol": 37.7}, "rates": [{"celsius": 25, "barrier_by_ωB97M-V_kJ_per_mol": 51.7, "log10_of_the_rate_per_second_with_1_mol_per_L_of_etchant": {"ωB97M-V": 3.7, "PBE0-D3(BJ)": 4.6, "r²SCAN-D4": 4.7, "LC-ωPBE-D3(BJ)": 4.1, "ωB97M-V in C-PCM": 3.5}}, {"celsius": 80, "barrier_by_ωB97M-V_kJ_per_mol": 53.1, "log10_of_the_rate_per_second_with_1_mol_per_L_of_etchant": {"ωB97M-V": 5.0, "PBE0-D3(BJ)": 5.8, "r²SCAN-D4": 5.9, "LC-ωPBE-D3(BJ)": 5.3, "ωB97M-V in C-PCM": 4.8}}], "net_reaction": {"about": "That bond's reaction with the neutral reagent, between separate molecules in the continuum with no explicit water, each at 1 mol/L but for water, which is pure. Against eight measured equilibria, ωB97M-V's net reactions are 28 kJ/mol (109%) too favourable for the four in which HF replaces a borate's OH, and 6 (47%) off on average for the rest. Against the NBS tables (Wagman et al., J. Phys. Chem. Ref. Data 11, Suppl. 2, 1982), ωB97M-V in SMD hydrates a lone HF 14 kJ/mol (43%) too weakly, and a water 4 kJ/mol (16%) too strongly, which by itself makes the side with HF too high.", "smiles": "F + [OH][Ti]([O][SiH3])([O][SiH3])[O][SiH3] >> O[SiH3] + [OH][Ti]([F])([O][SiH3])[O][SiH3]", "free_energy_at_25_C_kJ_per_mol": {"ωB97M-V": -30.3, "PBE0-D3(BJ)": -27.1, "r²SCAN-D4": -32.3, "LC-ωPBE-D3(BJ)": -30.6, "CCSD(T)": -24.0, "ωB97M-V in C-PCM": -25.7}, "energy_without_thermal_terms_by_ωB97M-V_kJ_per_mol": -28.5}, "other_saddles_or_held_points": {"about": "These are the structures' own B3LYP-D4 energies, with no thermal terms, above the reactants' complex. None is on the paths above.", "list": [{"between": ["intermediate 1", "an intermediate with the bond whole, and a new group other than water on the metal"], "is_a_saddle": true, "energy_kJ_per_mol": 13.0, "changing_bonds_ang": ["O–H 1.23", "O–H 1.19"]}, {"between": ["intermediate 1", "an intermediate with the bond whole, and a new group other than water on the metal"], "is_a_saddle": true, "energy_kJ_per_mol": 30.7, "changing_bonds_ang": ["Ti–F 2.33", "F–H 1.08", "O–H 1.28"]}, {"between": ["the reactants' complex", "an intermediate with the bond whole, and a new group other than water on the metal"], "is_a_saddle": true, "energy_kJ_per_mol": 31.4, "changing_bonds_ang": ["Ti–F 2.73"]}, {"between": ["intermediate 2", "an intermediate with the bond whole, and a new group other than water on the metal"], "is_a_saddle": true, "energy_kJ_per_mol": 38.3, "changing_bonds_ang": ["O–H 2.68", "O–H 1.09", "O–H 1.38"]}, {"between": ["the reactants' complex", "an intermediate with the bond whole, and a new group other than water on the metal"], "is_a_saddle": true, "energy_kJ_per_mol": 47.5, "changing_bonds_ang": ["Ti–F 2.39", "O–H 1.81", "F–H 1.11", "O–H 1.24"]}]}, "starts_in_the_search": 9245, "series": ["M(OSiH₃)₂(OH)–OSiH₃, in which what changes is the element M", "Ti(OSiH₃)₂(OH)–OSiH₃ with each etchant"], "structures_ang": {"the separate cluster": ["O 1.269 -1.423 2.219", "Ti 0.492 -0.618 0.782", "O -1.179 -0.075 1.178", "Si -2.641 0.679 1.158", "O 1.432 0.839 0.281", "Si 1.769 2.335 -0.317", "O 0.451 -1.814 -0.571", "Si 0.223 -2.368 -2.105", "H 1.344 -1.009 3.094", "H -2.449 2.135 0.949", "H -3.471 0.128 0.058", "H -3.324 0.451 2.455", "H 2.360 2.204 -1.671", "H 2.735 3.013 0.581", "H 0.523 3.136 -0.398", "H -1.205 -2.221 -2.484", "H 1.065 -1.593 -3.049", "H 0.605 -3.800 -2.161"], "the reactants' complex": ["O 0.508 -1.091 -1.513", "Ti -0.510 0.201 -0.123", "O -0.878 1.345 1.248", "Si -1.424 1.592 2.777", "O -1.744 -1.099 0.199", "Si -2.064 -2.522 0.961", "O -1.296 1.055 -1.528", "Si -1.064 2.080 -2.793", "F 2.313 -2.259 -0.218", "O 3.574 -0.003 -0.585", "O 0.809 -0.854 1.252", "O 1.293 1.322 -0.509", "H 1.240 -1.667 -1.115", "H -1.811 3.016 2.933", "H -2.604 0.730 3.039", "H -0.355 1.267 3.756", "H -3.430 -2.964 0.587", "H -1.993 -2.347 2.433", "H -1.084 -3.555 0.543", "H -0.677 3.426 -2.301", "H -2.332 2.187 -3.556", "H 0.001 1.562 -3.688", "H 2.178 0.844 -0.559", "H 3.997 0.017 -1.457", "H 3.217 -0.927 -0.481", "H 1.341 -0.268 1.812", "H 1.461 -1.478 0.797", "H -0.084 -1.677 -2.010", "H 1.417 2.068 0.098"], "saddle 1": ["O -1.504 0.507 0.800", "Ti -0.686 -0.206 -0.674", "O -1.604 0.573 -2.034", "Si -1.632 1.478 -3.405", "O 0.994 0.403 -0.973", "Si 2.294 1.373 -1.221", "O -0.943 -1.983 -0.942", "Si -0.537 -3.540 -0.593", "F 0.657 -1.341 1.237", "O 1.899 0.412 2.234", "O 0.161 2.378 1.963", "O -1.630 -1.326 2.816", "H -1.661 -0.069 1.593", "H -2.810 2.380 -3.374", "H -1.728 0.590 -4.591", "H -0.393 2.291 -3.503", "H 2.092 2.680 -0.546", "H 3.510 0.723 -0.675", "H 2.479 1.601 -2.676", "H 0.927 -3.740 -0.716", "H -0.976 -3.897 0.778", "H -1.227 -4.427 -1.564", "H 1.237 -0.564 1.703", "H 1.297 1.219 2.187", "H 2.058 0.242 3.176", "H 0.459 3.016 1.296", "H -0.509 1.817 1.504", "H -0.748 -1.585 2.484", "H -1.475 -1.004 3.717"], "intermediate 1": ["O -0.952 2.009 0.158", "Ti 0.140 0.664 -1.210", "O 1.621 1.757 -1.036", "Si 2.967 1.815 -0.100", "O 0.822 -0.536 -2.428", "Si 1.381 -2.064 -2.620", "O 0.451 -0.344 0.307", "Si 0.786 -1.454 1.451", "F -0.738 1.736 -2.472", "O -1.779 -0.405 -1.267", "O -2.782 -1.117 1.090", "O -1.862 1.051 2.538", "H -1.703 2.474 -0.241", "H 2.605 1.874 1.340", "H 3.813 0.614 -0.328", "H 3.751 3.027 -0.448", "H 2.346 -2.099 -3.749", "H 0.259 -2.991 -2.920", "H 2.065 -2.530 -1.386", "H 0.186 -2.769 1.106", "H 0.249 -1.019 2.767", "H 2.256 -1.626 1.583", "H -1.267 1.664 1.031", "H -2.473 0.044 -1.771", "H -2.188 -0.674 -0.394", "H -3.749 -1.186 1.115", "H -2.557 -0.368 1.688", "H -2.469 1.642 3.012", "H -1.178 0.811 3.184"], "saddle 2": ["O 0.772 1.951 -0.620", "Ti 1.123 0.372 0.324", "O 2.129 -0.956 -0.400", "Si 3.370 -1.830 -1.035", "O 0.223 -0.012 1.900", "Si -0.500 -1.239 2.743", "O -0.489 -0.414 -0.704", "Si -0.592 -1.790 -1.620", "F 2.534 1.197 1.185", "O -1.430 2.800 -1.958", "O -2.448 0.960 -0.362", "O -1.792 2.085 1.955", "H -0.558 2.528 -1.571", "H 3.008 -3.268 -1.021", "H 3.627 -1.401 -2.432", "H 4.595 -1.621 -0.223", "H 0.489 -2.305 3.040", "H -1.615 -1.816 1.951", "H -1.033 -0.686 4.011", "H 0.325 -1.721 -2.784", "H -1.989 -1.907 -2.107", "H -0.256 -2.988 -0.814", "H -1.513 0.249 -0.514", "H -2.250 1.694 -1.017", "H -1.389 2.547 -2.893", "H -2.319 1.379 0.540", "H 1.347 2.709 -0.425", "H -1.009 1.521 2.118", "H -2.360 1.964 2.733"], "intermediate 2": ["O 0.853 1.755 -2.617", "Ti 0.263 0.427 -1.479", "O 1.430 -0.936 -1.926", "Si 2.347 -2.105 -1.237", "O 1.135 1.019 0.031", "Si 2.028 1.193 1.384", "O -0.738 -1.063 -0.166", "Si -1.773 -2.264 -0.698", "F -1.110 -0.143 -2.641", "O -1.517 2.330 1.887", "O -1.210 -0.374 2.298", "O -1.386 1.685 -0.758", "H -0.849 -0.784 0.801", "H 1.514 -3.264 -0.825", "H 3.050 -1.580 -0.037", "H 3.360 -2.574 -2.217", "H 3.452 1.429 1.031", "H 1.538 2.357 2.169", "H 1.943 -0.018 2.239", "H -3.095 -1.710 -1.072", "H -1.149 -2.946 -1.849", "H -1.952 -3.219 0.423", "H 0.543 1.765 -3.537", "H -0.507 -0.558 2.940", "H -2.344 2.748 2.173", "H -2.272 1.377 -1.007", "H -0.809 2.917 2.201", "H -1.315 0.606 2.288", "H -1.431 1.929 0.201"], "saddle 3": ["O 2.590 1.246 0.167", "Ti -1.061 0.313 -0.435", "O 0.319 -0.644 -1.113", "Si 1.615 -1.473 -1.677", "O -2.169 0.730 -1.791", "Si -2.620 0.661 -3.377", "O 1.058 -0.128 1.955", "Si 0.523 0.600 3.346", "F -1.543 1.382 0.994", "O 0.264 2.005 -0.821", "O 0.159 -2.595 1.492", "O -1.866 -1.187 0.346", "H 2.151 0.699 0.863", "H 2.345 -0.649 -2.673", "H 1.143 -2.719 -2.334", "H 2.533 -1.831 -0.570", "H -1.549 0.019 -4.178", "H -3.871 -0.127 -3.494", "H -2.853 2.040 -3.869", "H -0.868 0.196 3.661", "H 1.389 0.224 4.494", "H 0.616 2.060 3.132", "H 3.110 1.908 0.648", "H -0.665 -2.219 1.092", "H 1.195 1.827 -0.493", "H 0.819 -1.087 1.808", "H -0.131 -3.050 2.298", "H -0.013 2.838 -0.407", "H -2.622 -1.041 0.937"], "the products' complex": ["O 2.064 1.893 -1.282", "Ti 0.450 0.331 -1.445", "O 1.807 -0.849 -1.856", "Si 2.888 -1.783 -1.044", "O 0.597 0.216 0.385", "Si 0.897 0.661 1.929", "O -2.494 -1.031 0.610", "Si -2.066 -2.187 1.714", "F 0.277 1.011 -3.174", "O -2.613 1.692 0.854", "O -1.049 -0.777 -1.570", "O -0.745 2.107 -0.988", "H -2.620 0.704 0.892", "H 3.755 -0.945 -0.176", "H 3.740 -2.501 -2.025", "H 2.183 -2.780 -0.197", "H 1.934 -0.223 2.518", "H 1.379 2.066 1.977", "H -0.339 0.554 2.744", "H -2.564 -3.524 1.301", "H -0.592 -2.264 1.872", "H -2.693 -1.802 2.999", "H 2.501 2.101 -2.123", "H -1.484 -0.917 -2.425", "H -2.344 1.980 1.739", "H -1.182 2.508 -1.756", "H 1.741 2.744 -0.943", "H -1.978 -0.981 -0.249", "H -1.448 1.995 -0.282"]}, "run_times": ["search by a learned potential (OrbMol-v2) plus a model of solvation (29 atoms): 692 s on 32 vCPUs (AMD EPYC).", "convergence of saddles, with the descents to their ends, by B3LYP-D4 in C-PCM water, in PySCF, 15 runs (29 atoms): 576 to 2,441 s each on 16 vCPUs (AMD EPYC, Intel Xeon).", "relaxation of the lowest candidates by B3LYP-D4 in C-PCM water, in PySCF, 8 runs (29 atoms): 502 to 949 s each on 16 vCPUs (AMD EPYC, Intel Xeon).", "search by a learned potential (OrbMol-v2) plus a model of solvation, 6 runs (11 to 29 atoms): 97 to 2,732 s each on 16 vCPUs (AMD EPYC, Intel Xeon).", "vibrations by B3LYP-D4 in C-PCM water, in PySCF, 14 runs (29 atoms): 687 to 1,930 s each on 32 vCPUs (AMD EPYC, Intel Xeon).", "def2-TZVPD single points in PySCF, in four functionals in SMD water, and in ωB97M-V also in C-PCM and a vacuum, 18 runs (29 atoms): 611 to 1,225 s each on 8 vCPUs (AMD EPYC, Intel Xeon).", "relaxation of the lowest candidates by B3LYP-D4 in C-PCM water, in PySCF, 2 runs (14 to 18 atoms): 323 to 382 s each on 8 vCPUs (AMD EPYC).", "vibrations by B3LYP-D4 in C-PCM water, in PySCF, 2 runs (14 to 18 atoms): 192 to 321 s each on 16 vCPUs (AMD EPYC).", "relaxation of the lowest candidates by B3LYP-D4 in C-PCM water, in PySCF, 7 runs (2 to 11 atoms): 12 to 117 s each on 4 vCPUs (AMD EPYC, Intel Xeon).", "vibrations by B3LYP-D4 in C-PCM water, in PySCF, 4 runs (2 to 11 atoms): 7 to 113 s each on 4 vCPUs (AMD EPYC, Intel Xeon).", "def2-TZVPD single points in PySCF, in four functionals in SMD water, and in ωB97M-V also in C-PCM and a vacuum, 6 runs (2 to 18 atoms): 11 to 432 s each on 4 vCPUs (AMD EPYC, Intel Xeon).", "search by a learned potential (OrbMol-v2) plus a model of solvation, 2 runs (2 to 6 atoms): 11 to 18 s each on 4 vCPUs (AMD EPYC)."]}